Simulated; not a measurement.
{"property": "migration barrier of a dopant or an impurity", "host": "CaF2", "host_structure": "fluorite-type", "guest": "Sn", "defect": "interstitial Sn", "charge": 2, "unpaired_electrons": 0, "choice_of_charge": "A rough first look in r²SCAN tried the charges +4, +2 and 0. This one was taken as the lowest of those over part of the gap. It needn't be the stable one at a given Fermi level.", "definition": "The highest point of the lowest path that was found on which the guest can travel without end in at least one direction, counted from the defect's lowest form (a form is a relaxed local minimum), at a fixed charge and spin. As for diffusion in equilibrium, the path needn't pass through that form, though a guest that starts there has to get out of it first. The guest may take a host atom's site while that atom stays beside it (within 3.3 Å for the lowest form, unless the path has a lower one, and about 4.7 Å on the way, or 0.3 Å more in the larger cell). It leaves out the energy to form the defect, and any trapping at others.", "method": "Plane-wave PAW DFT in our DFT code, on the host's r²SCAN lattice, with the supercell fixed and all atoms free. Forms were relaxed from many starts and joined by climbing-image elastic bands, in r²SCAN at 420 eV, in 81 sites with one mean-value k-point. The search then went on from its low forms and hops in 324 sites with the Γ point. In all it took 110 relaxations and 72 bands in r²SCAN. r²SCAN's barrier is from single points on the deciding structures, at 520 eV with one mean-value k-point. HSE06's adds to each of those the change from r²SCAN to HSE06 in the 81-site cell, where both relaxed the forms and the bands. HSE06 had no search of its own. The barrier has no spin polarisation. Single points at 420 eV, with the searches' k-points, then tested the lowest form and the highest saddle against r²SCAN's triplet and, if that lay under 2.5 eV above, against a start with opposite spins. Warnings about magnetism can come from those. A charged cell has a uniform background, and no correction, which would nearly cancel in a barrier. There is no zero-point, thermal, spin–orbit or added dispersion term.", "known_errors": "Against measured barriers of interstitials, r²SCAN missed 13 in covalent semiconductors, mostly silicon, by 0.11 eV on average (at worst 0.75 too low); 5 of H, Li and He in TiO₂, SnO₂ and In₂O₃ by 0.42 eV on average (at worst 1.15 too low); and 10 loosely measured ones, most in nitrides, by 0.43 eV on average (at worst 1.15 too low). HSE06 did about as well. None was of a halogen or in HfO₂, ZrO₂ or Al₂O₃, and a measured barrier can include trapping or be along a harder direction. The search can miss a lower form or path. A second one, with other random starts and twice the effort, moved 3 of 97 barriers by over 0.1 eV. VASP, on the same structures, came within 0.02 eV of 18 r²SCAN barriers of closed-shell defects in hosts with a gap, on average, and 0.11 at worst.", "doubts": ["Some of these results are doubtful; see the notes after them."], "migration_barrier_eV": {"r2SCAN": 2.67, "HSE06": 2.68}, "r2SCAN_barrier_is_for_travel": "in all three dimensions", "directions": {"about": "These are r²SCAN's as relaxed, and those by extent count from form A. Directions and planes are in the conventional cell, and stand for their equivalents, which together may span more dimensions than one path does. All but the lowest had a lighter search, and so are upper bounds.", "r2SCAN_barriers_by_extent_of_travel_eV": {"in all three dimensions": 2.67}, "if_it_never_rests_on_a_host_site": {"r2SCAN_barrier_eV": 1.92, "from_a_form_whose_r2SCAN_energy_is_eV": 0.83, "which_is": "Sn between the sites. Nearest to the guest are 8 F at 2.36 to 2.39 Å."}}, "path": {"about": "Structures and energies here are r²SCAN's as relaxed, before the final single points, and energies count from form A. A letter stands for all of a form's copies by symmetry, and a hop may be taken either way. Up to five of the lowest forms are listed, with those on the path. Other atoms than those named may lie well off their sites.", "forms": {"A": {"r2SCAN_energy_eV": 0.0, "is": "Sn 0.4 Å from a site of Ca, with a displaced Ca atom 3.0 Å from it. Nearest to the guest are 4 F at 2.18 Å."}, "B": {"r2SCAN_energy_eV": 0.83, "is": "Sn between the sites. Nearest to the guest are 8 F at 2.36 to 2.39 Å."}, "C": {"r2SCAN_energy_eV": 0.92, "is": "Sn 0.7 Å from a site of Ca, with a displaced Ca atom 3.1 Å from it. Nearest to the guest are 5 F at 2.19 to 2.27 Å."}, "D": {"r2SCAN_energy_eV": 2.47, "is": "Sn 0.5 Å from a site of F, with a displaced F atom 2.0 Å from it. Nearest to the guest are 4 F at 1.99 to 2.19 Å."}, "E": {"r2SCAN_energy_eV": 2.68, "is": "Sn 0.4 Å from a site of Ca, with a displaced Ca atom 3.1 Å from it. Nearest to the guest are 2 F at 2.11 Å and 4 F at 2.44 Å."}}, "hops": [{"hop": 1, "between": ["A", "D"], "largest_moves": "Sn by 2.7 Å, Ca by 2.5 Å, F by 2.4 Å and F by 2.3 Å", "r2SCAN_energies_along_it_eV": [0.0, 0.47, 1.06, 1.62, 2.25, 2.52, 2.54, 2.67, 2.53, 2.47], "is_the_highest": true}, {"hop": 2, "between": ["A", "B"], "largest_moves": "Sn by 2.3 Å and Ca by 2.3 Å", "r2SCAN_energies_along_it_eV": [0.0, 0.84, 2.03, 2.02, 2.1, 1.98, 1.89, 1.37, 0.9, 0.83]}], "a_sequence_of_hops_that_repeats": [1, 1, 2, 2], "at_the_highest_saddle": "Nearest to the guest are 4 F at 2.06 to 2.22 Å.", "in_HSE06": "Its value is from another path than this one, which comes close in r²SCAN."}, "r2SCAN_as_relaxed_by_sites_in_the_supercell_eV": {"81": 2.8, "324": 2.67, "81, for the larger cell's form and saddle": 3.04}, "structures": {"about": "The cells are the host's r²SCAN ones. The atoms are those within 4.5 Å of the guest, in Å from it, as r²SCAN relaxed them. The saddle needn't lie beside the lowest form.", "space_group": "Fm-3m (225)", "conventional_cell_ang": [[5.439, 0.0, 0.0], [0.0, 5.439, 0.0], [0.0, 0.0, 5.439]], "supercell_ang": [[0.0, 0.0, 16.316], [16.316, 0.0, 0.0], [0.0, 16.316, 0.0]], "lowest_form": ["Sn 0.00 0.00 0.00", "F 1.35 -1.35 -1.04", "F -1.35 -1.35 -1.04", "F 1.35 1.35 -1.04", "F -1.35 1.35 -1.04", "F -1.44 -1.44 1.95", "F 1.44 -1.44 1.95", "F -1.44 1.44 1.95", "F 1.44 1.44 1.95", "Ca 0.00 0.00 3.00", "Ca -2.80 0.00 -2.42", "Ca 0.00 -2.80 -2.42", "Ca 0.00 2.80 -2.42", "Ca 2.80 0.00 -2.42", "Ca -2.77 -2.77 0.40", "Ca -2.77 2.77 0.40", "Ca 2.77 -2.77 0.40", "Ca 2.77 2.77 0.40", "F 1.37 -1.37 -3.69", "F -1.37 -1.37 -3.69", "F 1.37 1.37 -3.69", "F -1.37 1.37 -3.70", "Ca -3.01 0.00 3.13", "Ca 0.00 -3.01 3.13", "Ca 0.00 3.01 3.13", "Ca 3.01 0.00 3.13", "F -4.05 -1.36 -0.98", "F -1.36 -4.05 -0.98", "F -1.36 4.05 -0.98", "F -4.05 1.36 -0.98", "F 1.36 -4.05 -0.98", "F 4.06 -1.36 -0.98", "F 4.06 1.36 -0.98", "F 1.36 4.06 -0.98"], "highest_saddle": ["Sn 0.00 0.00 0.00", "F 0.78 1.69 0.89", "F -0.89 1.69 -0.78", "F 2.21 -0.16 -0.15", "F 0.15 -0.16 -2.21", "F -0.15 -0.16 2.71", "F -2.71 -0.16 0.16", "Ca 1.66 1.65 -1.66", "F -0.11 -2.88 0.11", "Ca -1.73 -1.83 -1.42", "Ca 1.42 -1.83 1.73", "Ca -1.77 1.48 1.77", "F -2.71 -0.21 -2.63", "F 2.63 -0.21 2.71", "F 2.74 0.02 -2.74", "F -0.17 -2.84 -2.65", "F 2.65 -2.84 0.17", "F 2.81 2.70 -0.09", "F 0.09 2.70 -2.81", "F -2.91 2.69 0.25", "F -0.25 2.69 2.91", "F -2.89 -0.06 2.89", "F -2.89 -2.92 0.08", "F -0.08 -2.92 2.89", "Ca 1.35 3.97 1.53", "Ca -1.53 3.97 -1.35", "Ca -1.47 1.31 -4.01", "Ca 4.01 1.31 1.47", "Ca 1.32 -1.49 -4.01", "Ca 4.01 -1.49 -1.32"]}, "notes_on_the_results": {"doubts": ["r²SCAN's barrier changed by -0.37 eV from the smaller supercell to the larger, so it may not be converged in the cell's size."]}, "warnings_in_any_run_including_those_set_aside": {"cutoff_below_recommended": "The cutoff of 420 eV is below the recommended 500 eV.", "neb_end_point": "The last end point is at least 2.764 eV higher than another geometry on the same side of the energy maximum, so the barrier from this end point is underestimated."}, "run_times": ["a first look at one charge, with several r²SCAN relaxations side by side, in our DFT code (82 atoms): 113 s on 16 vCPUs (AMD EPYC).", "a stretch of the search, which is many r²SCAN relaxations and elastic bands, in our DFT code, 3 runs (82 to 325 atoms): 2,215 to 6,364 s each on 16 vCPUs (AMD EPYC).", "r²SCAN single point, in our DFT code, 2 runs (82 atoms): 14 to 22 s each on 16 vCPUs (AMD EPYC).", "r²SCAN single point, at the higher cutoff and on the finer mesh, in our DFT code, 4 runs (325 atoms): 155 to 201 s each on 16 vCPUs (AMD EPYC).", "relaxations in r²SCAN and then in HSE06, in our DFT code (82 atoms): 71 s on 16 vCPUs (AMD EPYC).", "elastic bands in r²SCAN and then in HSE06, with their ends' relaxations, in our DFT code, 3 runs (82 atoms): 404 to 502 s each on 16 vCPUs (AMD EPYC).", "HSE06 single point, in our DFT code (82 atoms): 74 s on 16 vCPUs (AMD EPYC).", "r²SCAN single points that test a closed shell against spin-polarised states, in our DFT code, 3 runs (82 to 325 atoms): 50 to 390 s each on 16 vCPUs (AMD EPYC)."]}